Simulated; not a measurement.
{"formula": "CaPdP2O7", "space_group": "Imma", "property": "point defect", "of": {"defect": "Li on Ca's site"}, "method": {"name": "r²SCAN supercell at one k-point, searched from several starting structures in PBEsol, corrected for its size, and set against HSE06's band edges", "program": "VASP 6.6.1, with our DFT code for the band edges and the permittivity, and pydefect 0.10.1 for the correction", "known_error": "Twenty-four acceptors' levels were 0.26 eV from measured ones on average, and mostly too deep; formation energies were 0.5 eV off for Schottky and Frenkel pairs, nearly all in halides, and a like calculation of neutral oxygen vacancies was 0.8 eV off."}, "notes": ["Charges from +1 to −1 were calculated, in a supercell of 110 atoms whose images lie 11.5 Å apart. There, at one mean-value k-point, away from Γ, VASP relaxed nine defect structures with PBEsol, and then, with r²SCAN, the best at each charge that the defect held. A relaxation stops, often at its first step in the second functional, once it is predicted to gain under 4 meV more in the first or 8 meV in the second, and that gain is counted. One that runs out of steps may have up to 50 meV left. The size correction (after Kumagai and Oba) uses a static permittivity of 6.6 to 15.7 by axis.", "This method can miss carriers that trap themselves on low-spin Co in its oxides, so it may miss one on Pd here, and a shallow level may in truth be deep.", "Only the nearest neighbours are listed, so longer bonds may be left out."], "caution": "The crystal's structure or ground state is in some doubt; see the notes after the results.", "values": {"host_band_gap_eV": 2.37, "stable_charges": [0, -1], "transition_levels": [{"charges": "0/-1", "above_valence_band_eV": 0.14, "below_conduction_band_eV": 2.23, "kind": "shallow acceptor"}], "formation_energy_with_fermi_level_at_valence_band_top_eV": {"0": 1.14, "-1": 1.28}, "formation_energy_with_fermi_level_in_mid_gap_eV": 0.09, "growth_for_these_energies": {"favours_the_defect": "most", "chemical_potentials_from_elements_at_0_K_eV": {"Li": -3.89, "Ca": -7.85}, "in_equilibrium_with": ["O₂ gas at 1000 K and 1 bar", "solid PdO from the Materials Project", "solid Li₂PdP₄O₁₂ (structure by analogy)"]}}, "structure": {"cell": {"a": 5.873, "b": 12.963, "c": 7.26}, "sites": [["Ca", "4a", 0, 0, 0], ["Pd", "4c", 0.25, 0.25, 0.25], ["P", "8h", 0, 0.1398, 0.5616], ["O", "4e", 0, 0.25, 0.6632], ["O", "8h", 0, 0.0574, 0.7031], ["O", "16j", 0.2192, 0.1374, 0.4434]], "relaxed_in": "r²SCAN", "starting_structure": "a calculated one from the Materials Cloud three-dimensional crystals database, as copied in the data set Massive Atomic Diversity"}, "ground_state": {"method": "r²SCAN", "program": "our DFT code", "energy_above_hull_meV_per_atom": 0, "magnetic_order": "none"}, "notes_on_the_results": {"notes": ["Aligned by the mean electrostatic potential, HSE06's valence-band top lies 0.99 eV below r²SCAN's, and its conduction-band bottom 0.66 eV above r²SCAN's, whose gap is 0.72 eV with the supercell's settings. Unless it is said below, a deep level stays put while those edges move, so its depth changes by that edge's shift.", "The level (0/−1) is shallow: no deeper state of its hole was found by a search that began in PBEsol, and a hydrogen-like model with a calculated band mass of 0.87 free-electron masses binds it by roughly 0.14 eV.", "At a charge of −1, it has 4 O at 2.08 to 2.51 Å, where Ca had 6 O at 2.28 to 2.46 Å (of which 2 O are now 2.88 Å away), and lies 0.5 Å off the site.", "O₂ is taken as no richer than at 1000 K and 1 bar, and all else is at 0 K. With the Fermi level less than 1.09 eV below the conduction-band bottom its energy is below zero, so it would form until it had pushed the Fermi level back.", "The remaining notes are on the crystal's structure and ground state.", "In our tests on compounds of Rh, Ir, Pd, Pt or Au with oxygen or a halogen, so narrow a gap in r²SCAN was typically 45 to 65% narrower than HSE06's, which may itself be too wide."]}, "run_times": {"this_property": ["Our DFT code, r²SCAN single point (22 atoms, 32 k-points): 9 s on 4 vCPUs (AMD EPYC).", "Our DFT code, HSE06 single point with band energies (22 atoms, 75 k-points, bands at 2 k-points): 2.6 min on 16 vCPUs (AMD EPYC).", "Our DFT code, r²SCAN single point with band energies (22 atoms, 75 k-points, bands at 4 k-points): 14 s on 4 vCPUs (AMD EPYC).", "Our DFT code, r²SCAN DFPT Γ-point phonons, permittivity and Born charges with their ground state (22 atoms, 135 k-points, further k-points of its own for the field's response): 3.1 min on 16 vCPUs (AMD EPYC).", "pydefect, finite-size charge corrections, 7 runs: 2 to 3 s each on 4 vCPUs, summing to 20 s.", "Its runs, timed or not, include those on the perfect crystal, and any on an element, but not those behind its hull of competing phases."]}}